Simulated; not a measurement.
{"formula": "Na2CdO2", "space_group": "P2_1/c", "property": "refractive index and optical absorption", "method": {"name": "r²SCAN by independent particles, moved to HSE06's gap, without excitons, local fields, phonons or spin–orbit coupling", "program": "dft", "known_error": "In our tests on 54 crystals with direct gaps over 1.2 eV, it missed the refractive index measured below the gap by 3% on average, while Abbe numbers were about a quarter too high, and absorption near the edge was often only half the measured."}, "notes": ["The onsets share the error of HSE06's gap. In our tests on 31 oxides and halides of Zn, Cd, Ga, In, Ge, Sn or Sb, HSE06's gap was nearly always narrower than the measured one, by 0.55 eV on average.", "The remaining notes are on the crystal's structure and ground state.", "The gap of an oxide of Zn, Cd, In or tetravalent Sn in r²SCAN is often half the real one."], "caution": "The crystal's structure or ground state is in some doubt; see the notes after the results.", "structure": {"cell": {"a": 8.243, "b": 6.346, "c": 5.791, "beta": 88.98}, "sites": [["Na", "4e", 0.0013, 0.2519, 0.0069], ["Na", "4e", 0.3521, 0.6301, 0.9589], ["Cd", "4e", 0.3411, 0.1053, 0.9003], ["O", "4e", 0.1335, 0.5167, 0.237], ["O", "4e", 0.4611, 0.1242, 0.2292]], "relaxed_in": "r²SCAN", "starting_structure": "a guess, made by putting other elements into another crystal's structure, and relaxing or resizing it with learned potentials"}, "values": {"refractive_index_at_long_wavelengths": 1.87, "electronic_permittivity": 3.51, "refractive_index_at_589_nm": 2.03, "refractive_index_at_589_nm_by_polarisation": {"along b": 1.98, "at 45° from a": 1.99, "at 44° from c": 2.1}, "birefringence_at_long_wavelengths": 0.119, "birefringence_at_589_nm": 0.12, "abbe_number": null, "onset_of_direct_absorption_at_1_per_μm_eV": 2.33, "onset_above_band_gap_eV": 0.06, "onset_of_direct_absorption_at_10_per_μm_eV": 3.04, "direct_absorption_at_589_nm_per_μm": 0, "efficiency_of_an_ideal_solar_cell_0.5_μm_thick_by_direct_absorption_percent": 15.3}, "ground_state": {"method": "r²SCAN", "program": "dft", "energy_above_hull_meV_per_atom": 37, "magnetic_order": "none"}, "notes_on_the_results": {"notes": ["Every transition is moved up by 0.88 eV, which makes the least direct gap 2.29 eV, as in HSE06. The band gap in HSE06 is 2.27 eV, and without phonons nothing is absorbed between the two.", "The transition across r²SCAN's least direct gap, at Γ, is weak: its Kane energy 2|p|²/m is 0.81 eV, as a mean over polarisations. The first transition at that point whose mean Kane energy is 1 eV or more lies 0.34 eV higher.", "Some polarisation reaches 1 per μm at 2.30 eV, and at 2.62 eV all of them do, a spread of 0.33 eV. The first polarisation lies at 21° from c and the last at 19° from a, 89° apart.", "Up to 9 eV, the mean ε₂, smoothed by 0.1 eV, has peaks of 2.1 at 4.9 eV, 2.4 at 7.3 eV and 2.4 at 8.4 eV.", "The mean index rises by 0.1601 from 656 to 486 nm, for an Abbe number of 6.4, which doesn't count, since the crystal absorbs at or near those wavelengths.", "Sunlight (AM1.5G) offers 9.4 mA/cm² above the band gap of 2.27 eV, of which a film 500 nm thick on a mirror, with no reflection at its front, absorbs 8.4. With only the radiative loss of a perfect absorber with that gap, a film's efficiency would be 15.3%.", "The remaining notes are on the crystal's structure and ground state.", "The crystal lies 37 meV per atom above another structure of this formula, one from our own calculations in space group C2/c."]}, "run_times": {"this_property": ["HSE06 single point with band energies (20 atoms, 60 k-points, bands at 6 k-points): 62 s on 16 vCPUs (Intel Xeon).", "r²SCAN single point with independent-particle optics (20 atoms, 60 k-points, 164 bands, k·p interpolation between the k-points): 2.9 min on 4 vCPUs (Intel Xeon).", "r²SCAN single point with independent-particle optics (20 atoms, 60 k-points, 1 k-point for the optics, 27 empty bands): 48 s on 4 vCPUs (Intel Xeon).", "Together these used 31 vCPU-minutes."]}}